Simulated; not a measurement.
{"formula": "LiEuW2O8", "space_group": "P2/c", "property": "magnetic ground state among collinear orders", "method": {"name": "r²SCAN", "program": "dft", "known_error": "On compounds whose moments are Eu's in our tests, it told rightly whether a magnet has a net moment or is an antiferromagnet in 40 of 65, gave a net moment to 25 of the 51 antiferromagnets, and gave moments to all 6 that have no magnetic order. Its competing phases and elements may have used any of our builds. Put on one zero, their energies agreed within 0.13 meV per atom in nine of ten, but about one magnetic run in fifty ended in another state."}, "notes": ["The moments are spins alone, and a site's is that within a sphere whose radius is about 0.4 of its atom's shortest bond.", "A label such as O3 counts that element's sites, in the structure's order.", "The values with spin–orbit coupling rest on a further run, with no atom moved and the spins started along c. All the others leave it out.", "r²SCAN puts Eu's filled 4f levels too high, which narrows the gap of a compound of divalent Eu or closes it, and its volume can be 5% too small. It also binds trivalent Eu too weakly, by about 0.6 eV for each Eu atom beyond its usual error, in our test against measurement.", "Beside the open 4f shell of trivalent Ce, Eu or Yb, the gap in r²SCAN usually opens at the 4f levels, and was 4 to 8 times too narrow in our tests on five oxides."], "caution": "Some of these results are doubtful; see the notes after them.", "structure": {"cell": {"a": 4.977, "b": 5.975, "c": 10.971, "beta": 112.97}, "sites": [["Li", "2e", 0, 0.2663, 0.25], ["Eu", "2f", 0.5, 0.8107, 0.25], ["W", "4g", 0.2662, 0.3235, 0.0204], ["O", "4g", 0.1426, 0.3931, 0.5936], ["O", "4g", 0.2206, 0.1393, 0.1379], ["O", "4g", 0.2903, 0.135, 0.8985], ["O", "4g", 0.3559, 0.4185, 0.3867]], "relaxed_in": "r²SCAN", "starting_structure": "a calculated one from the Materials Project"}, "values": {"magnetic_order": "ferromagnetic", "kind_of_order_is_decided_in_this_method": false, "net_moment_μB_per_formula_unit": 6.0, "magnetisation_T": 0.47, "site_moments_μB": {"Eu": 5.93, "O3": -0.03}, "with_spin_orbit": {"sizes_of_spin_moments_μB": {"Eu": 5.9}, "net_spin_moment_μB_per_formula_unit": 5.98}, "without_it_on_the_same_k_points": {"sizes_of_spin_moments_μB": {"Eu": 5.93}, "net_spin_moment_μB_per_formula_unit": 6.0}, "list_of_orders": [{"order": "spins opposed in none of the Eu–Eu pairs at 4.94 Å, half at 5.91 Å and none at 6.06 Å", "energy_meV_per_magnetic_atom": -1.7}, {"order": "spins opposed in all of the Eu–Eu pairs at 4.94 Å, half at 5.91 Å and none at 6.06 Å", "energy_meV_per_magnetic_atom": -1.0}, {"order": "parallel spins", "energy_meV_per_magnetic_atom": 0}, {"order": "spins opposed in none of the Eu–Eu pairs at 4.94 Å, all at 5.91 Å and all at 6.06 Å", "energy_meV_per_magnetic_atom": 0.4}]}, "ground_state": {"method": "r²SCAN", "program": "dft", "energy_above_hull_meV_per_atom": 0}, "notes_on_the_results": {"notes": ["By their coarse meshes of k-points, the list's energies can be several meV off.", "The crystal's relaxation moved far from the starting structure.", "Its Eu has a moment of about 6 μB, which marks it as trivalent, or nearly so. The real trivalent ion has no moment in its ground state, since its orbital moment, which is left out here, cancels its spin. r²SCAN also puts its one empty majority-spin 4f level at or just above the Fermi level, which closes any real gap or makes it far too narrow.", "The magnetic order is undecided, since the lowest states are too close to rank with confidence. One of them has opposed spins and no net moment, and the values are for another.", "No state is clearly lower than this one, of those found from 12 collinear starts. The list's distances and energies, per Eu, are from rougher runs with fewer k-points, on the structure to which parallel spins first relaxed. With the two compared states relaxed and with the full k-points, the best other state lies 0.1 meV per Eu lower. That is so slight that parallel spins are shown by convention. The gap depends on the order: in r²SCAN and on the same k-points, another state, with opposed spins and no net moment, has a gap that is 0.10 eV wider. The list leaves out further states, from +0.6 up.", "Parallel spins gain 18.3 meV per Eu by a distortion that changes the crystal's symmetry, to which an opposed order led, and the comparison allows for that. Much of that gain may come from another filling of the f orbitals, and not from the atoms' moves.", "A distortion to a lower symmetry strains the crystal by up to 1.1% and shifts atoms by up to 0.05 Å, which is averaged out in the structure that is given. Before that averaging, Eu has 6 O at 2.26 to 2.47 Å."]}}